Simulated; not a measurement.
{"formula": "Ba4B11O20F", "space_group": "Cmc2_1", "property": "refractive index and optical absorption", "method": {"name": "r²SCAN by independent particles, moved to HSE06's gap, without excitons, local fields, phonons or spin–orbit coupling", "program": "dft", "known_error": "In our tests on 54 crystals with direct gaps over 1.2 eV, it missed the refractive index measured below the gap by 3% on average, while Abbe numbers were about a quarter too high, and absorption near the edge was often only half the measured."}, "notes": ["The onsets share the error of HSE06's gap. In our tests on 19 crystals other than halides to which it gave over 6 eV, HSE06 missed the measured gap, mostly an edge of absorption, by 0.65 eV on average, and was usually too narrow.", "The remaining notes are on the crystal's structure and ground state.", "The gap in r²SCAN is typically 20 to 30% too narrow, by our tests."], "structure": {"cell": {"a": 18.841, "b": 10.727, "c": 8.648}, "sites": [["Ba", "4a", 0, 0.0845, 0], ["Ba", "4a", 0, 0.3283, 0.3689], ["Ba", "8b", 0.1728, 0.2519, 0.7037], ["B", "4a", 0, 0.3279, 0.7795], ["B", "8b", 0.0652, 0.4167, 0.0112], ["B", "8b", 0.148, 0.2536, 0.1033], ["B", "8b", 0.1627, 0.0993, 0.3143], ["B", "8b", 0.1798, 0.032, 0.0493], ["B", "8b", 0.19, 0.4671, 0.0295], ["O", "4a", 0, 0.2421, 0.6663], ["O", "4a", 0, 0.4761, 0.0544], ["O", "8b", 0.063, 0.369, 0.8481], ["O", "8b", 0.08, 0.3129, 0.1144], ["O", "8b", 0.1224, 0.4878, 0.5188], ["O", "8b", 0.1425, 0.1435, 0.0029], ["O", "8b", 0.1535, 0.0794, 0.4688], ["O", "8b", 0.1652, 0.0014, 0.214], ["O", "8b", 0.1713, 0.2185, 0.262], ["O", "8b", 0.203, 0.3409, 0.0395], ["O", "8b", 0.2434, 0.4471, 0.5291], ["F", "4a", 0, 0.0888, 0.2957]], "relaxed_in": "r²SCAN", "starting_structure": "a measured one from the Crystallography Open Database"}, "values": {"refractive_index_at_long_wavelengths": 1.63, "electronic_permittivity": 2.64, "refractive_index_at_589_nm": 1.64, "refractive_index_at_589_nm_by_polarisation": {"along a": 1.63, "along b": 1.65, "along c": 1.63}, "birefringence_at_long_wavelengths": 0.014, "birefringence_at_589_nm": 0.015, "abbe_number": 76, "onset_of_direct_absorption_at_1_per_μm_eV": 7.07, "onset_above_band_gap_eV": 0.38, "onset_of_direct_absorption_at_10_per_μm_eV": 7.81, "direct_absorption_at_589_nm_per_μm": 0, "efficiency_of_an_ideal_solar_cell_0.5_μm_thick_by_direct_absorption_percent": 0.0}, "ground_state": {"method": "r²SCAN", "program": "dft", "energy_above_hull_meV_per_atom": 0, "magnetic_order": "none"}, "notes_on_the_results": {"notes": ["Every transition is moved up by 1.09 eV, which makes the least direct gap 6.69 eV, as in HSE06. That is also its band gap.", "The transition across r²SCAN's least direct gap, at Γ, is forbidden or nearly so: its Kane energy 2|p|²/m is under 0.01 eV. The first transition at that point whose mean Kane energy is 1 eV or more lies 1.63 eV higher.", "Direct absorption that is under 1 per μm, but can still matter in a thick piece, begins at the least direct gap of 6.69 eV.", "Some polarisation reaches 1 per μm at 6.83 eV, and at 7.33 eV all of them do, a spread of 0.51 eV. By axis, it is first reached at 6.83 eV along a, 7.33 eV along b and 7.26 eV along c.", "Up to 14 eV, the mean ε₂, smoothed, has a peak of 3.0 at 10.9 eV."]}, "run_times": {"this_property": ["HSE06 single point with band energies (72 atoms, 9 k-points, bands at 6 k-points): 99 s on 32 vCPUs (AMD EPYC).", "r²SCAN single point with independent-particle optics, 2 runs (72 atoms, 24 k-points): 56 s (1 k-point for the optics, 177 empty bands) and 21 min (248 empty bands) on 16 vCPUs (AMD EPYC).", "Together these used 6.7 vCPU-hours."]}}